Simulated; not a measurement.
{"film": "amorphous Ga–Zn oxide (Ga:Zn = 1:1)", "defect": "an oxygen vacancy", "method": "Plane-wave PAW DFT in VASP 6.6.1, with the potentials In_d, Ga_d_GW, Zn, O and H, at 450 eV, in a periodic amorphous cell of about 72 metal atoms, made self-consistent at the one k-point (¼, ¼, ¼). Each run begins with a rough one in PBEsol, which in a charged cell gives a BRMIX warning, as it starts from neutral atoms. Every run is a single point at a structure that r²SCAN relaxed in our DFT code, in a cell that a learned potential had quenched. A defect's structure is a minimum from a search about one site. It needn't be the lowest there, nor its charge the stable one. The cell has one defect for about 100 O, and a uniform background cancels any charge. Its O are matched to the perfect film's by the least movement, which also names any vacant site, and a distance from the defect is from the nearest of that site and its H. The O K edge is the absorption of X-rays by one O's 1s electron, in the dipole approximation, as the mean of three polarisations. The cell is made self-consistent, without spin, with a whole 1s electron or half of one taken from that O and from the cell, in the meta-GGA r²SCAN or LAK. With that density held, the empty levels are found at four special k-points. A line's energy is its level, plus the cost in total energy of the whole hole in the same functional, plus one constant for each method, which puts crystalline ZnO's highest peak at 537.6 eV, the median of seven published spectra, which span 1.1 eV. Lines are Gaussians, 1 eV wide at half height, and there are no vibrations or excitations of a second electron. Everything is for 528 to 548 eV. The edge is where the cross-section first reaches 0.25 Mb, the mean energy is weighted by it, and a peak is a maximum that stands out by 3% of the highest. An initial-state shift is the depth of r²SCAN's 1s level with no hole, less the mean in the perfect cell. For that, the levels of the half of the atoms that lie furthest from the defect are aligned with the perfect cell's. The O is the hydroxyl's, or at a vacancy the one within 4 Å whose level the vacancy changes most, up or down. It's compared with the O at the same site of the perfect film. A film's spectrum would be the mean over all its O. In, Ga and Zn count as bonded to O within 2.65, 2.35 and 2.5 Å, and to H within 2.45, 2.2 and 2.25, and H to O within 1.3.", "film's_making": "The film is modelled by 8 cubic, periodic and stoichiometric cells of 162 atoms, with no surface and no hydrogen of their own. A learned potential cooled each from a melt, at 10 K/ps from 1,900 to 700 K, at no pressure. r²SCAN relaxed the cells to zero pressure, though a cube keeps a shear stress of about 1 GPa, and aged them: it put a vacancy (neutral, and +2) or a proton at each O, or a hydride beside each metal atom, relaxed, undid that and relaxed again, and kept any form that was over 0.04 eV lower with no O–O or metal–metal bond. A wider search can still find lower ones. A sputtered or ALD film isn't made so, and its structure may differ.", "known_errors": "At three sites in r²SCAN with a whole hole, a 3×3×3 mesh in place of the four k-points changed the cross-section by 1% on average, and moved the edge and peaks by at most 0.1 eV, though a faint peak can come or go. No larger cell was tried, and no second code has repeated a spectrum.", "lab_check": "Six measured peaks of crystalline β-Ga₂O₃, In₂O₃ and Mg(OH)₂ were compared with our nearest ones. On the scale that we had fixed beforehand, from the highest peaks of ZnO and MgO, r²SCAN's with a whole hole were 1.0 eV off on average, or 30% of the peaks' spacing, which misses our bar of 15%. That matched different peaks of MgO, so after seeing the spectra we set the scale here on ZnO alone. On it the miss is 0.5 eV (15%) with a whole hole in either functional, which is no fresh test. Half a hole does as well on the oxides, but gives no separate first peak in the hydroxide. The heights weren't checked, and we found no measured spectrum of a film like these or of a defect.", "series": "O K edges: oxygen vacancies in amorphous Ga–Zn oxide (Ga:Zn = 1:1)", "cell": {"name": "cell 8, site 98", "atoms_with_no_defect": "Ga36 Zn36 O90", "side_Å": 12.65, "film's_density_g/cm³": 5.17}, "charge": "0", "metals_about_the_vacant_site_in_the_perfect_film": "GaZn3", "atoms_within_4_Å_of_the_defect_or_described_below,_by_their_numbers_in_this_cell,_xyz_in_Å": "the vacant site: 0.00 0.00 0.00; Zn 41: 1.41 -0.06 -0.25; Zn 51: -1.02 1.52 0.07; Zn 40: 0.43 -0.09 2.03; Ga 9: -1.02 -1.13 -1.59; O 130: 0.06 -2.26 -0.60; O 83: -1.32 0.93 2.04; O 128: -1.83 0.63 -1.79; O 127: 2.46 0.03 -1.89; O 141: 2.61 -1.61 0.51; O 146: 0.31 3.06 0.45; O 136: 2.10 0.95 2.12; O 110: 0.44 1.95 -2.48; O 108: -2.72 -1.68 -1.02; Ga 27: 1.84 -2.88 -0.55; O 90: -0.21 -1.19 -3.24; Ga 6: 1.70 2.68 1.63; O 99: 0.12 -1.35 3.49; O 79: -2.74 2.58 -0.02; Zn 65: -3.21 0.22 2.07; Ga 1: -1.18 1.66 -3.28; Zn 38: 1.03 3.48 -1.41; Zn 70: -0.72 -3.82 0.30; Ga 31: 2.18 1.50 -2.93", "about_this_form": ["In r²SCAN this form's highest filled level lies 0.3 to 0.7 eV under the conduction edge. "], "O": "atom 128", "is": "the most changed O within 4 Å", "neighbours_(and_how_many_O_each_metal_has)": "Ga at 1.93 Å (5 O), Ga at 1.95 Å (4 O), Zn at 2.01 Å (4 O), Zn at 2.22 Å (4 O)", "from_the_defect_Å": 2.64, "in_the_perfect_film": "Ga at 1.87 Å (5 O), Zn at 1.94 Å (4 O), Ga at 2.07 Å (5 O), Zn at 2.21 Å (5 O)", "moved_from_there_Å": 0.13, "initial-state_shift_in_r²SCAN_eV": 0.31, "of_which_the_change_from_the_perfect_film_eV": 0.67, "absorption_in_the_perfect_film": {"cross-section_in_Mb_at_every_0.5_eV_from_528_eV": {"r²SCAN, whole hole": "0.00 0.00 0.00 0.00 0.00 0.00 0.01 0.06 0.16 0.30 0.50 0.76 1.04 1.17 1.02 0.87 0.76 0.63 0.55 0.58 0.66 0.68 0.69 0.69 0.64 0.62 0.71 0.74 0.74 0.68 0.57 0.51 0.46 0.44 0.45 0.42 0.37 0.39 0.39 0.34 0.30", "r²SCAN, half a hole": "0.00 0.00 0.00 0.00 0.00 0.01 0.05 0.11 0.19 0.30 0.44 0.64 0.93 1.07 1.05 1.02 0.90 0.73 0.66 0.70 0.72 0.73 0.78 0.80 0.72 0.76 0.88 0.99 0.99 0.83 0.72 0.63 0.57 0.56 0.55 0.50 0.51 0.52 0.46 0.40 0.36", "LAK, whole hole": "0.00 0.00 0.00 0.00 0.00 0.00 0.02 0.08 0.19 0.33 0.53 0.78 1.04 1.13 0.94 0.81 0.71 0.59 0.52 0.56 0.64 0.65 0.65 0.64 0.59 0.58 0.67 0.72 0.74 0.68 0.56 0.50 0.46 0.44 0.44 0.40 0.37 0.39 0.38 0.33 0.29"}, "peaks_in_eV_(and_Mb)": {"r²SCAN, whole hole": "534.4 (1.17), 539.3 (0.70), 541.4 (0.74)", "r²SCAN, half a hole": "534.5 (1.07), 539.3 (0.80), 541.7 (1.02), 546.3 (0.53)", "LAK, whole hole": "534.3 (1.14), 538.4 (0.65), 542.0 (0.74)"}, "edge_eV": {"r²SCAN, whole hole": 532.34, "r²SCAN, half a hole": 532.3, "LAK, whole hole": 532.23}, "mean_energy_eV": {"r²SCAN, whole hole": 539.11, "r²SCAN, half a hole": 539.48, "LAK, whole hole": 539.08}}, "absorption_with_the_defect": {"cross-section_in_Mb_at_every_0.5_eV_from_528_eV": {"r²SCAN, whole hole": "0.00 0.00 0.00 0.00 0.00 0.00 0.01 0.05 0.18 0.47 0.84 1.08 1.18 1.11 0.89 0.67 0.61 0.58 0.53 0.52 0.56 0.59 0.57 0.59 0.60 0.54 0.52 0.59 0.67 0.74 0.73 0.65 0.58 0.51 0.48 0.45 0.41 0.40 0.39 0.37 0.34", "r²SCAN, half a hole": "0.00 0.00 0.00 0.00 0.00 0.01 0.04 0.12 0.28 0.53 0.79 0.99 1.17 1.22 1.01 0.85 0.76 0.67 0.62 0.63 0.67 0.64 0.65 0.69 0.67 0.61 0.64 0.73 0.84 0.88 0.83 0.78 0.69 0.64 0.59 0.54 0.51 0.51 0.48 0.44 0.40", "LAK, whole hole": "0.00 0.00 0.00 0.00 0.00 0.00 0.02 0.08 0.23 0.54 0.88 1.09 1.13 1.00 0.78 0.62 0.59 0.55 0.51 0.49 0.53 0.56 0.54 0.55 0.55 0.50 0.50 0.57 0.66 0.74 0.71 0.63 0.57 0.52 0.47 0.43 0.39 0.38 0.39 0.37 0.34"}, "peaks_in_eV_(and_Mb)": {"r²SCAN, whole hole": "534.0 (1.18), 539.8 (0.60), 542.7 (0.75)", "r²SCAN, half a hole": "534.3 (1.23), 539.6 (0.69), 542.4 (0.88)", "LAK, whole hole": "533.8 (1.14), 539.7 (0.56), 542.6 (0.74)"}, "edge_eV": {"r²SCAN, whole hole": 532.15, "r²SCAN, half a hole": 531.94, "LAK, whole hole": 532.04}, "mean_energy_eV": {"r²SCAN, whole hole": 539.08, "r²SCAN, half a hole": 539.27, "LAK, whole hole": 539.04}}, "change_from_the_perfect_film_eV": {"edge": {"r²SCAN, whole hole": -0.19, "r²SCAN, half a hole": -0.36, "LAK, whole hole": -0.19}, "mean energy": {"r²SCAN, whole hole": -0.04, "r²SCAN, half a hole": -0.21, "LAK, whole hole": -0.04}}, "run_times": ["r²SCAN ground state, with core levels and field gradients, in VASP, 2 runs (161 to 162 atoms): 551 to 576 s each on 16 vCPUs (AMD EPYC, Intel Xeon).", "r²SCAN single point with a core hole, and its absorption at that density, in VASP, 2 runs (161 to 162 atoms): 1,824 to 2,146 s each on 16 vCPUs (AMD EPYC).", "r²SCAN single point with half a core hole, and its absorption at that density, in VASP, 2 runs (161 to 162 atoms): 1,512 to 1,707 s each on 16 vCPUs (AMD EPYC, Intel Xeon).", "LAK single point with a core hole, and its absorption at that density, in VASP, 2 runs (161 to 162 atoms): 1,529 to 2,118 s each on 16 vCPUs (AMD EPYC, Intel Xeon).", "LAK ground state, with core levels and field gradients, in VASP, 2 runs (161 to 162 atoms): 419 to 587 s each on 16 vCPUs (AMD EPYC, Intel Xeon)."]}